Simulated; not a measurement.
{"formula": "NaCaMgFeSi4O12", "space_group": "C2", "property": "band gap", "method": {"name": "HSE06, without phonons or spin–orbit coupling", "program": "dft", "known_error": "In our tests on 44 magnetic insulators of 3d metals, HSE06 missed the measured gap, mostly an edge of absorption, by 0.7 eV on average, and was usually too wide."}, "notes": ["Whether the gap is direct is judged in the zone of the magnetic cell, which is twice as large as the crystal's primitive cell and folds its bands.", "Excitations within a partly filled d shell can absorb light far below this gap.", "The remaining notes are on the crystal's structure and ground state.", "r²SCAN+U can choose the wrong magnetic order, or give one to a crystal that really has none."], "structure": {"cell": {"a": 9.717, "b": 8.857, "c": 5.277, "beta": 106.75}, "sites": [["Na", "2a", 0, -0.0003, 0], ["Ca", "2b", 0, 0.601, 0.5], ["Mg", "2a", 0, 0.3911, 0], ["Fe", "2b", 0, 0.1984, 0.5], ["Si", "4c", 0.2112, 0.8909, 0.515], ["Si", "4c", 0.2117, 0.7075, 0.0199], ["O", "4c", 0.115, 0.2169, 0.882], ["O", "4c", 0.1152, 0.3836, 0.3974], ["O", "4c", 0.1382, 0.548, 0.9336], ["O", "4c", 0.1408, 0.0541, 0.4404], ["O", "4c", 0.1465, 0.7832, 0.2491], ["O", "4c", 0.1509, 0.8117, 0.7453]], "relaxed_in": "r²SCAN+U (U = 2.5 eV on Fe)", "starting_structure": "a calculated one from the Materials Project"}, "values": {"band_gap_eV": 4.29, "gap_type": "direct", "least_direct_gap_eV": 4.29, "sizes_of_the_largest_moments_within_atomic_spheres_μB": {"Fe": 4.06}}, "ground_state": {"method": "r²SCAN+U", "program": "dft", "energy_above_hull_meV_per_atom": 0, "band_gap_eV": 3.14, "magnetic_order": "antiferromagnetic"}, "run_times": {"this_property": ["HSE06 single point with band energies (40 atoms, 16 k-points, bands at 5 k-points, spin-polarised): 2.6 min on 16 vCPUs (Intel Xeon Platinum 8124M)."]}}